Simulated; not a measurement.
{"formula": "Cs2Th(AsO4)2", "space_group": "I4_1/amd", "property": "refractive index and optical absorption", "method": {"name": "r²SCAN by independent particles, moved to HSE06's gap, without excitons, local fields, phonons or spin–orbit coupling", "program": "dft", "known_error": "In our tests on 54 crystals with direct gaps over 1.2 eV, it missed the refractive index measured below the gap by 3% on average, while Abbe numbers were about a quarter too high, and absorption near the edge was often only half the measured."}, "notes": ["The remaining notes are on the crystal's structure and ground state.", "The gap in r²SCAN is typically 20 to 30% too narrow, by our tests."], "caution": "Some of these results are doubtful; see the notes after them.", "values": {"refractive_index_at_long_wavelengths": 1.7, "electronic_permittivity": 2.89, "refractive_index_at_589_nm": 1.72, "refractive_index_at_589_nm_by_polarisation": {"across c": 1.71, "along c": 1.73}, "birefringence_at_long_wavelengths": 0.021, "birefringence_at_589_nm": 0.022, "abbe_number": 51, "onset_of_direct_absorption_at_1_per_μm_eV": 5.96, "onset_above_band_gap_eV": 0.59, "onset_of_direct_absorption_at_10_per_μm_eV": 6.96, "direct_absorption_at_589_nm_per_μm": 0, "efficiency_of_an_ideal_solar_cell_0.5_μm_thick_by_direct_absorption_percent": 0.0}, "structure": {"origin_choice": 2, "cell": {"a": 7.367, "c": 18.557}, "sites": [["Cs", "8c", 0, 0, 0], ["Th", "4b", 0, 0.25, 0.375], ["As", "8e", 0, 0.25, 0.1995], ["O", "16h", 0, 0.0663, 0.605], ["O", "16h", 0, 0.0729, 0.2573]], "relaxed_in": "r²SCAN", "starting_structure": "a measured one from the Crystallography Open Database"}, "ground_state": {"method": "r²SCAN", "program": "dft", "energy_above_hull_meV_per_atom": 0, "magnetic_order": "none"}, "notes_on_the_results": {"notes": ["Every transition is moved up by 1.01 eV, which makes the least direct gap 5.55 eV, as in HSE06. The band gap in HSE06 is 5.37 eV, and without phonons nothing is absorbed between the two.", "The transition across r²SCAN's least direct gap, at Γ, is weak: its Kane energy 2|p|²/m is 0.36 eV, as a mean over polarisations (0.53 across c and 0.00 along c). That is summed over the 6 transitions within about 0.03 eV of the lowest. The first transition at that point whose mean Kane energy is 1 eV or more lies 0.37 eV higher.", "Direct absorption that is under 1 per μm, but can still matter in a thick piece, begins at the least direct gap of 5.55 eV.", "Some polarisation reaches 1 per μm at 5.93 eV, and at 6.15 eV all of them do, a spread of 0.22 eV. By axis, it is first reached at 6.15 eV across c and 5.93 eV along c.", "Up to 13 eV, the mean ε₂, smoothed, has peaks of 2.6 at 7.5 eV, 3.2 at 8.6 eV, 2.4 at 9.6 eV and 3.1 at 10.6 eV.", "Spin–orbit coupling, which is left out, narrows the least direct gap by 0.14 eV, and may move the onsets by as much.", "The onsets share the error of HSE06's gap. In our tests on crystals other than halides to which it gave 4 to 6 eV, HSE06 missed 14 measured band gaps by 0.4 eV on average, nearly always too narrow, and 28 edges of absorption by as much, either way."]}, "run_times": {"this_property": ["HSE06 single point with band energies (26 atoms, 9 k-points, bands at 4 k-points): 40 s on 16 vCPUs (AMD EPYC).", "r²SCAN single point with independent-particle optics, 2 runs (26 atoms, 32 k-points): 30 s (1 k-point for the optics, 82 empty bands) and 13 min (122 empty bands) on 4 vCPUs (AMD EPYC).", "Together these used 64 vCPU-minutes."]}}